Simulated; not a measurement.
{"formula": "Mn2CoSn", "space_group": "Imm2", "property": "dilute substitutional solute", "of": {"solute": "Y"}, "method": {"name": "r²SCAN supercell, relaxed in a fixed cell and corrected for its strain", "program": "dft", "known_error": "In pure non-magnetic metals, plain r²SCAN missed 22 measured heats of solution by 0.13 eV on average and up to 0.5, 32 changes of volume by 0.6 Å³ and up to 3.8, with transition metals' the worst, and 18 bindings with a vacancy by 0.07 eV and up to 0.2, and all three heats at saturation were 0.3 to 0.7 eV too high; no compound was checked; no magnet was checked in this functional."}, "notes": ["One atom of Y took the place of one of Co or Mn or Sn in an antiferromagnetic supercell of 64 atoms that repeats every 10.8 Å, and the atoms were relaxed in the fixed cell. Each of four unlike sites was calculated.", "An element's sites are numbered in the order in which the structure lists them.", "The values leave out spin–orbit coupling.", "The remaining notes are on the crystal's structure and ground state.", "r²SCAN puts the magnetic metals Cr, Fe and Co too low in energy beside many of their compounds, so one that has been made can seem unstable, most of all where that element is among its competing phases. r²SCAN puts grey tin, the reference for Sn, about 0.1 eV per atom too far below white tin, the metal (against the real difference in Mehl et al., arXiv:2010.07168). So a metal's formation energy can be about 0.1 eV too high for each Sn atom, as our fit to measured intermetallics also finds, with a wide scatter. That changes its energy above the hull only where elemental Sn is a competing phase.", "r²SCAN can give a metal moments that are too large, or that the real one lacks, and can choose the wrong order.", "r²SCAN's large moments on Mn made several metals' volumes over 5% too large in our tests."], "caution": "The crystal's structure or ground state is in some doubt; see the notes after the results.", "values": {"replaces": "Co", "heat_of_solution_from_its_element_eV": 0.29, "chemical_potential_of_the_replaced_atom_for_that_heat_from_its_element_eV": -0.48, "heat_of_solution_at_saturation_eV": 2.21, "change_of_volume_Å3_per_solute_atom": 22.9, "solute_moment_μB": 0.2}, "structure": {"cell": {"a": 3.53, "b": 4.175, "c": 8.188}, "sites": [["Mn", "2a", 0, 0, 0], ["Mn", "2b", 0, 0.5, 0.2531], ["Co", "2a", 0, 0, 0.515], ["Sn", "2b", 0, 0.5, 0.7606]], "relaxed_in": "r²SCAN", "starting_structure": "a calculated one from the Materials Project"}, "ground_state": {"method": "r²SCAN", "program": "dft", "energy_above_hull_meV_per_atom": 142, "magnetic_order": "antiferromagnetic"}, "notes_on_the_results": {"notes": ["Its heat of solution on Co is 0.29 eV, counted from hcp Y (space group P6_3/mmc, ferromagnetic in r²SCAN, unlike the real metal; the moments lower that metal by about 40 meV per Y atom). By these energies the host lies above a mixture of other phases, and so can't grow in equilibrium. The conditions that those would set stand in for its growth, and of them the one that favours the solute most is taken, with a chemical potential, counted from the element at 0 K, of −0.48 eV for Co, in equilibrium with elemental Sn, solid Mn₂Co from our own calculations and solid Mn₃Sn₂ from the Materials Project. The heat would be 0.30 eV on Mn1, 0.40 eV on Mn2 and 0.68 eV on Sn, in the growth that favours each. So those differences needn't be site preferences. The Y prefers the site of Co to that of Mn1 by 0.19 eV where the host is grown poorest in Co or Sn, and the site of Mn1 to that of Co by 0.33 eV where it is poorest in Mn. At saturation the heat on Co is 2.21 eV, with chemical potentials, counted from the elements at 0 K, of −1.92 eV for Y and −0.48 eV for Co, in equilibrium with elemental Sn, solid Mn₂Co from our own calculations, solid Y₂Sn₅ (structure by analogy) and solid Mn₃Sn₂ from the Materials Project. That heat depends on how stable solid Mn₂Co and solid Y₂Sn₅ really are, for which only a predicted structure was used. The higher the heat at saturation, the less dissolves. The host lies 142 meV per atom above its competing phases of other formulas, and is taken as level with them for the chemical potentials, which is a convention: setting them by the host and some of those phases could move a heat by many times that much.", "With the Y on Co, relaxing moves the nearest atoms: 8 Mn by 0.04 to 0.15 Å outwards; 4 Sn by 0.11 Å outwards on average. The Y stays on the site, and as nearest neighbours has 8 Mn at 2.79 to 3.02 Å and 4 Sn at 2.88 to 2.97 Å. By the cell's stress and the host's bulk modulus, each atom of Y would swell the crystal by 22.9 Å³, or 152% of a mean atom's volume. For the fixed cell's strain, 0.11 eV has been taken off its energy there. For a large misfit, larger cells changed the heats by up to 0.2 eV in our three tests, and may change them by more. The Y has a moment of 0.16 μB. A real solute's may fluctuate or be screened, which this calculation can't show, and its size and heat depend on it. The cell has a net moment of 2.24 μB, along the solute's.", "On Mn1 the Y would change the volume by +17.9 Å³, has next to no moment, and has 4 Co at 2.85 Å, 4 Mn at 2.86 to 2.96 Å and 4 Sn at 2.89 to 3.01 Å. On Mn2 it would change the volume by +18.3 Å³, has next to no moment, and has 4 Co at 2.72 to 3.29 Å, 4 Mn at 2.86 to 2.92 Å and 4 Sn at 2.89 Å. On Sn it would change the volume by +9.6 Å³, has next to no moment, and has 4 Co at 2.78 to 3.11 Å and 8 Mn at 2.81 to 2.89 Å.", "No site between the atoms was calculated. Each cell was relaxed again after the Y had been pushed 0.3 Å off its place, so that no symmetry could hold it. That gained no more than 0.02 eV. A lower form may still have been missed. Zero-point motion and the entropy of vibrations are left out.", "The remaining notes are on the crystal's structure and ground state.", "The crystal's relaxation began in space group F-43m with 4 atoms in the primitive cell, and didn't keep that symmetry.", "Against the structure on which the magnetic orders were first compared, the lowest one's relaxation strains the crystal by up to 26.4% and shifts atoms by up to 0.05 Å."]}, "run_times": {"this_property": ["Choice of a supercell: 2 s on 16 vCPUs (AMD EPYC).", "r²SCAN single point (8 atoms, 1,152 k-points, spin-polarised): 22 s on 16 vCPUs (AMD EPYC).", "r²SCAN single point, 6 runs (spin-polarised): from 15 s (8 atoms, 1,152 k-points) to 5.5 min (64 atoms, 144 k-points) on 16 vCPUs (AMD EPYC), summing to 21 min.", "r²SCAN relaxation in a fixed cell, 12 runs (64 atoms, 16 k-points, spin-polarised): from 76 s (6 steps) to 3.3 min (5 steps) on 16 vCPUs (AMD EPYC), summing to 25 min.", "Together these used 12 vCPU-hours.", "Its runs, timed or not, include those on the perfect crystal, but not any shared ones behind its elements' energies and its competing phases."]}}